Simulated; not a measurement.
{"formula": "Nb2Zn3Al", "space_group": "R-3m", "property": "electric field gradients and quadrupole couplings", "method": {"name": "r²SCAN", "program": "dft", "known_error": "In our tests on 74 crystals, 83 quadrupole couplings of various elements lay typically 10% from the measured ones, and within 25% four times in five, though small ones can be far off."}, "notes": ["The gradients are for atoms at rest. Vzz is the tensor's principal value of largest size. A coupling is the size of eQVzz/h, for the isotope's tabulated quadrupole moment Q (Stone, IAEA, INDC(NDS)-0833, 2021)."], "caution": "Some of these results are doubtful; see the notes after them.", "structure": {"cell": {"a": 5.003, "c": 12.418}, "sites": [["Nb", "6c", 0, 0, 0.3728], ["Zn", "9d", 0.5, 0, 0.5], ["Al", "3a", 0, 0, 0]], "relaxed_in": "r²SCAN", "starting_structure": "a calculated one from the Alexandria database"}, "values": {"sites": {"Nb": {"Vzz_1e21_V_per_m2": 1.6, "asymmetry": 0.0, "isotope": "93Nb", "quadrupole_coupling_size_MHz": 12.4, "highest_NQR_line_MHz": 2.06}, "Zn": {"Vzz_1e21_V_per_m2": 2.91, "asymmetry": 0.02, "isotope": "67Zn", "quadrupole_coupling_size_MHz": 8.58, "highest_NQR_line_MHz": 2.57}, "Al": {"Vzz_1e21_V_per_m2": 1.27, "asymmetry": 0.0, "Vzz_axis": "along c", "isotope": "27Al", "quadrupole_coupling_size_MHz": 4.51, "highest_NQR_line_MHz": 1.35}}}, "ground_state": {"method": "r²SCAN", "program": "dft", "energy_above_hull_meV_per_atom": 0, "magnetic_order": "none"}, "notes_on_the_results": {"notes": ["By Löwdin's projections, Al's p orbital along the axis of Vzz holds 1.05 electrons, and the two across it 1.03 each on average. These counts move charge from anions to cations, so they compare only between sites with like neighbours, and to about 0.03 electron. In our tests an imbalance of under 0.2 electron followed the gradient poorly.", "At Nb and Zn, a coarser mesh of k-points may change the gradient by up to a quarter, or by 0.04 × 10²¹ V/m² where it is small."]}, "run_times": {"this_property": ["r²SCAN single point with electric field gradients (6 atoms, 16×16×16 k-mesh): 10 s on 16 vCPUs (AMD EPYC).", "r²SCAN single point with electric field gradients (6 atoms, 13×13×13 k-mesh): 25 s on 4 vCPUs (AMD EPYC).", "r²SCAN single point (6 atoms, 1,024 k-points): 14 s on 4 vCPUs (AMD EPYC).", "Together these used 5.3 vCPU-minutes."]}}